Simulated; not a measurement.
{"formula": "Sr2AgWO6", "space_group": "C2/m", "property": "magnetic ground state among collinear orders", "method": {"name": "r²SCAN", "program": "dft", "known_error": "On insulators without a U in our tests, it told rightly whether a magnet has a net moment or is an antiferromagnet in 124 of 135, missed measured ordered moments by 0.4 μB on average, and gave an order to 9 of 22 that really have none. Its competing phases and elements may have used any of our builds. Put on one zero, their energies agreed within 0.13 meV per atom in nine of ten, but about one magnetic run in fifty ended in another state."}, "notes": ["The moments are spins alone, and a site's is that within a sphere whose radius is about 0.4 of its atom's shortest bond.", "A label such as O2 counts that element's sites, in the structure's order.", "The values with spin–orbit coupling rest on a further run, with no atom moved and the spins started along c. All the others leave it out."], "caution": "Some of these results are doubtful; see the notes after them.", "structure": {"cell": {"a": 10.248, "b": 5.563, "c": 5.63, "beta": 120.78}, "sites": [["Ag", "2a", 0, 0, 0], ["Sr", "4i", 0.2453, 0, 0.7288], ["W", "2d", 0, 0.5, 0.5], ["O", "4i", 0.2959, 0, 0.2029], ["O", "8j", 0.0562, 0.2577, 0.3225]], "relaxed_in": "r²SCAN", "starting_structure": "a calculated one from the Alexandria database"}, "values": {"magnetic_order": "antiferromagnetic", "kind_of_order_is_decided_in_this_method": true, "net_moment_μB_per_formula_unit": 0.0, "site_moments_μB": {"Ag": [0.41, -0.41], "O2": [0.09, -0.09]}, "with_spin_orbit": {"sizes_of_spin_moments_μB": {"Ag": 0.41}}, "without_it_on_the_same_k_points": {"sizes_of_spin_moments_μB": {"Ag": 0.41}}, "list_of_orders": [{"order": "the ground state's order (spins opposed in none of the Ag–Ag pairs at 5.57 Å, all at 5.63 Å and none at 5.83 Å)", "energy_meV_per_magnetic_atom": -40}, {"order": "spins opposed in none of the Ag–Ag pairs at 5.57 Å, all at 5.63 Å and all at 5.83 Å", "energy_meV_per_magnetic_atom": -39}, {"order": "spins opposed in all of the Ag–Ag pairs at 5.57 Å, none at 5.63 Å and half at 5.83 Å", "energy_meV_per_magnetic_atom": -37}, {"order": "parallel spins", "energy_meV_per_magnetic_atom": 0}]}, "ground_state": {"method": "r²SCAN", "program": "dft", "energy_above_hull_meV_per_atom": 74}, "notes_on_the_results": {"notes": ["By their coarse meshes of k-points, the list's energies can be several meV off.", "Spins are parallel out to 5.56 Å, and opposed in all of the Ag–Ag pairs at 5.63 Å and in none at 5.83 Å. The spins form alternating (001) layers, 4.8 Å apart.", "This is the lowest state found from ten collinear starts. The list's distances and energies, per Ag, are from rougher runs with fewer k-points, on the structure relaxed from parallel spins. With the two compared states relaxed and with the full k-points, this state lies 41 meV per Ag below parallel spins. The list leaves out further states, from +0.4 up. In the list, the state at 0 is a metal.", "Without a U, the gap in r²SCAN of a compound with moments on an open d shell can be several times too narrow."]}}